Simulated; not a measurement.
{"defect": "interstitial O", "place": "1.3 Å into the amorphous HfO₂ from interface 1, amorphous HfO₂ under amorphous SiO₂", "stack": "amorphous HfO₂ on amorphous SiO₂", "series": ["interstitial O beside site 222 in a stack of amorphous HfO₂ on amorphous SiO₂, and in stacks of the same bonding, by the share of Zr among Hf and Zr"], "model": "The clean cell has 225 atoms and is 11.0 × 11.0 Å in the plane. It repeats 12 Å of amorphous HfO₂ and 12 Å of amorphous SiO₂, with no vacuum. The periodic stack has 12 Å of amorphous HfO₂ and 12 Å of amorphous SiO₂, with two abrupt interfaces and no hydrogen. Both glasses were melted and quenched together, with walls to keep their cations from mixing, on the learned potential NEP89, and then annealed on the learned potential PET-MAD, while a restraint kept the layers from polarising along the normal. This one was chosen from 12 that r²SCAN relaxed, by their energies, gaps, built-in fields and odd coordinations. r²SCAN aged it by keeping whichever of 441 local disturbances lowered it, and relaxed its atoms and its period at a fixed area. It is one model of many possible local structures.", "method": "Plane-wave PAW DFT in our DFT code, with waves that fade out about a cutoff of 510 eV and end at 561, the one k-point (¼, ¼, ¼) and 0.01 eV of Gaussian smearing. The meta-GGA r²SCAN and the screened hybrid HSE06 each relaxed all the atoms, at a fixed lattice. The learned potential PET-MAD, which knows no charge, relaxed 74 starts near this site and proposed 29 forms. Rough neutral single points, and then the relaxed states' orbitals, suggested which charges could be stable with the Fermi level between about -0.8 and 6.7 eV on HSE06's scale below. No charge past ±4 was tried, nor past ±2 in a cell that differs from the clean one only by an O atom or an added H. r²SCAN relaxed the likeliest forms, and some that were built by rule, with the charge +1, 0, −1 or −2. In each charge that it held, it also relaxed any new form among the lowest two that another learned potential found from those forms and 32 or more distortions. That search had two rounds, whose starts and forms are counted together, repeats included. The second had more and other distortions, and handed up to twice as many forms to r²SCAN. HSE06 relaxed the lowest of them and further starts, with the charge +2, +1, 0, −1 or −2. Each charge's lowest state was then solved again, in every functional, with a free spin and a search for lower electronic states. A charge counts only if it stays at the defect. Its periodic images are removed by this study's own solution of Komsa and Pasquarello's model, with a Gaussian charge and a fitted dipole between layers of calculated permittivity, lined up at the far atoms. As a check, HSE06 relaxed each state again in a cell of twice the area, without that search. A layer's band edges are calculated apart, in the same functional on a k-mesh, and lined up by the potential at its inner atoms. They are the bulk material's, and lack a thin layer's confinement, though a monolayer's are those of the lone sheet. A crystal's have r²SCAN's shift from spin–orbit coupling, which nothing else has, and a glass's lie in the tails of its bands. No energy has vibrations or temperature.", "known_errors": "Against 10 measured levels of dangling bonds at Si and SiC under SiO₂, HSE06 was 0.58 eV off on average (28% of the gap). That failed our check, as it did no better between like cases than predicting no change. On Si its +1/0 levels were on average 0.31 eV too low (28%), and its 0/−1 levels 0.13 eV too high (12%). On SiC those of a C adatom over a second-layer C, which may not be the measured centre, were 2.01 eV too high (62%). Against 46 measured levels of main-group defects in bulk crystals, placed in the middle of such stacks' channels, HSE06 gave a value for 43, and was 0.13 eV off on average (7% of the gap). That missed our marks, but beat predicting no change between like cases. Against 24 measured levels of transition metals placed likewise, HSE06 was 0.18 eV off on average (13% of the gap). That passed our check. Against 9 measured levels in insulators, which are less surely assigned, HSE06 gave a value for 7, and was 0.54 eV off on average (8% of the insulator's calculated gap), mostly too low. That missed our marks, but beat predicting no change between like cases. Against 36 measured valence offsets at insulators, HSE06 was 0.73 eV off on average (36% of their size), mostly too low. That missed our marks, but beat predicting no change between like cases. HSE06's isotropic hyperfine couplings were a median of 22% from 9 measured ones. That missed our marks, but beat predicting no change between like cases. This stack's HSE06 barrier for holes from amorphous HfO₂ into amorphous SiO₂, as a mean over its interfaces, is 0.37 eV (36%) under the median of 2 laboratories' measurements. A 4×4 k-mesh moved r²SCAN's formation energies of seven defects by up to 0.03 eV (about 1%) in a stack on Si that is 12 Å wide, and a Si vacancy's by 0.18 eV (about 5%) in one of 11 Å. The search for forms had one round unless the method says two, and it can miss a lower one, above all in a glass. After one round, a harder search put some charge over 0.1 eV lower in r²SCAN in 18 of 70 random defects, by 0.55 eV on average (19% of those formation energies) and up to 1.3. After two, a third round did so in 8 of 50 others, by 0.47 eV on average (23% of those formation energies) and up to 1.0. A state with fewer than two unpaired electrons had our DFT code's light search for lower electronic states, and its standard one lowered none of 180 such states. In 139 defects, VASP's r²SCAN levels on the same structures differed by 0.02 eV on average (0.8% of the first layer's HSE06 gap).", "notes": ["In HSE06 these atoms have left their sites in the clean stack, by up to 1.7 Å: in charge −1, O71. The energies and levels of such a charge include that rearrangement.", "In charge −1 the atoms ended in different forms in HSE06 and r²SCAN, so part of their difference is one of structure.", "In HSE06's charge −1 and −2 the stack has rebonded well beyond the defect, and an atom over 5 Å away has moved by over 1 Å. Its energy and levels include that rearrangement.", "In HSE06's charge +1 and 0 the added atom has pushed one of the stack's own over 2 Å away. The place given is the added atom's, and the trap may lie several Å from it.", "In HSE06's charge −1 and −2 the atoms that have moved or rebonded reach nearly or right across the cell, so that form may need its own periodic images. ", "A level within about 1 eV of an edge of amorphous HfO₂ may be that of a carrier which the glass traps by itself, beside the defect.", "In charge −1 it lies 0.3 Å into the amorphous SiO₂ from interface 1, amorphous HfO₂ under amorphous SiO₂.", "In charge −2 it lies 0.4 Å into the amorphous SiO₂ from interface 1, amorphous HfO₂ under amorphous SiO₂."], "conventions": "Edges, levels and orbitals count from each functional's own valence edge of amorphous HfO₂, where that layer comes nearest to the defect. A formation energy has the Fermi level there, and exchanges atoms with O₂ molecules. Atoms keep their numbers in the clean stack. The near atoms' places count from the defect's centre, with z across the layers. Each is at its periodic image nearest that, so a bond may cross the cell's edge. An IAO charge is an atom's charge in our DFT code's intrinsic atomic orbitals. A distortion includes any shift of whole layers against each other, which so small a cell can exaggerate.", "band_edges_eV": {"HSE06": {"amorphous HfO₂": {"valence": 0.0, "conduction": 5.55}, "amorphous SiO₂": {"valence": -0.81, "conduction": 6.66}}, "HISS": {"amorphous HfO₂": {"valence": 0.0, "conduction": 6.36}, "amorphous SiO₂": {"valence": -0.92, "conduction": 7.62}}, "TASK": {"amorphous HfO₂": {"valence": 0.0, "conduction": 5.32}, "amorphous SiO₂": {"valence": -0.83, "conduction": 7.67}}, "r²SCAN": {"amorphous HfO₂": {"valence": 0.0, "conduction": 4.44}, "amorphous SiO₂": {"valence": -0.73, "conduction": 5.63}}}, "lowest held charges as the Fermi level rises through the gap of amorphous HfO₂": {"HSE06": ["+1", "0", "−2"], "HISS": ["+1", "0", "−2"], "TASK": ["0", "−2"], "r²SCAN": ["0", "−2"]}, "charge_transition_levels": [{"charges": "+1/0", "eV": {"HSE06": 0.33, "HISS": 0.72, "TASK": -0.2}, "against amorphous HfO₂": {"in the gap": ["HSE06", "HISS"], "under the valence edge": ["TASK"]}, "in_HSE06": {"both_charges_can_be_the_lowest": true, "mass_weighted_distortion_angstrom_root_u": 6.4, "from the edges of amorphous HfO₂, eV": {"over_valence": 0.33, "under_conduction": 5.22}, "from the edges of amorphous SiO₂, eV": {"over_valence": 1.15, "under_conduction": 6.33}, "at the fixed atoms of charge +1": {"vertical_level_eV": 1.99, "relaxation_energy_eV": 1.66}, "eV in a cell of twice the area": 0.31}}, {"charges": "0/−1", "eV": {"HSE06": 2.09, "HISS": 2.71, "TASK": 1.15, "r²SCAN": 1.17}, "against amorphous HfO₂": {"in the gap": ["HSE06", "HISS", "TASK", "r²SCAN"]}, "in_HSE06": {"both_charges_can_be_the_lowest": false, "mass_weighted_distortion_angstrom_root_u": 36.7, "note": "The two charges differ in their bonds, so the distortion and any relaxation energy include that rebonding, which may have a barrier.", "from the edges of amorphous HfO₂, eV": {"over_valence": 2.09}, "from the edges of amorphous SiO₂, eV": {"over_valence": 2.9, "under_conduction": 4.57}}}, {"charges": "0/−2", "eV": {"HSE06": 1.56, "HISS": 2.07, "TASK": 0.87, "r²SCAN": 0.77}, "against amorphous HfO₂": {"in the gap": ["HSE06", "HISS", "TASK", "r²SCAN"]}, "in_HSE06": {"both_charges_can_be_the_lowest": true, "mass_weighted_distortion_angstrom_root_u": 34.2, "note": "The two charges differ in their bonds, so the distortion and any relaxation energy include that rebonding, which may have a barrier.", "from the edges of amorphous HfO₂, eV": {"over_valence": 1.56, "under_conduction": 3.99}, "from the edges of amorphous SiO₂, eV": {"over_valence": 2.37, "under_conduction": 5.1}}}, {"charges": "−1/−2", "eV": {"HSE06": 1.03, "HISS": 1.43, "TASK": 0.59, "r²SCAN": 0.37}, "against amorphous HfO₂": {"in the gap": ["HSE06", "HISS", "TASK", "r²SCAN"]}, "in_HSE06": {"both_charges_can_be_the_lowest": false, "mass_weighted_distortion_angstrom_root_u": 11.8, "note": "The two charges differ in their bonds, so the distortion and any relaxation energy include that rebonding, which may have a barrier.", "from the edges of amorphous HfO₂, eV": {"over_valence": 1.03, "under_conduction": 4.52}, "from the edges of amorphous SiO₂, eV": {"over_valence": 1.85, "under_conduction": 5.63}, "at the fixed atoms of charge −1": {"vertical_level_eV": 2.9, "relaxation_energy_eV": 1.87}}}], "U = E(q+1) + E(q−1) − 2E(q), in eV, by q": {"0": {"HSE06": 1.76, "HISS": 2.0, "TASK": 1.36}, "−1": {"r²SCAN": -0.8}}, "charge_states": [{"charge": "+1", "formation_energy_eV": {"HSE06": 1.05, "HISS": 0.67}, "in_HSE06": {"net_spin_moment_mu_B": 1, "atoms": [{"atom": "O226", "bonds_angstrom": {"Hf24": 2.062, "Hf40": 2.134, "Hf20": 2.18}, "bond_angles_degrees": [100.8, 123.0, 132.5]}, {"atom": "O50", "bonds_angstrom": {"O222": 1.323, "Hf40": 2.193, "Hf34": 2.297}, "bond_angles_degrees": [69.7, 86.6, 154.4], "iao_charge": -0.12, "iao_charge_in_the_clean_stack": -0.78}, {"atom": "O222", "bonds_angstrom": {"O50": 1.323, "Hf34": 2.218, "Hf20": 2.617, "Hf14": 2.624}, "bond_angles_degrees": [76.3, 87.7, 95.6, 101.1, 111.8, 146.7], "iao_charge": -0.24, "iao_charge_in_the_clean_stack": -0.75}, {"atom": "Hf11", "bonds_angstrom": {"O181": 1.997, "O84": 2.054, "O163": 2.128, "O194": 2.13, "O204": 2.191, "O65": 2.21}, "iao_charge": 1.6, "iao_charge_in_the_clean_stack": 1.6}, {"atom": "O69", "bonds_angstrom": {"Hf34": 2.125, "Hf20": 2.155, "Hf8": 2.168}, "bond_angles_degrees": [95.8, 102.5, 114.1], "iao_charge": -0.81, "iao_charge_in_the_clean_stack": -0.83}, {"atom": "Hf20", "bonds_angstrom": {"O106": 2.057, "O195": 2.08, "O91": 2.113, "O109": 2.143, "O69": 2.155, "O226": 2.18, "O222": 2.617}, "iao_charge": 1.55, "iao_charge_in_the_clean_stack": 1.57}, {"atom": "Hf24", "bonds_angstrom": {"O72": 1.953, "O226": 2.062, "O162": 2.072, "O80": 2.096, "O191": 2.106, "O195": 2.321}, "iao_charge": 1.62, "iao_charge_in_the_clean_stack": 1.61}, {"atom": "Hf28", "bonds_angstrom": {"O75": 2.011, "O115": 2.024, "O216": 2.046, "O183": 2.046, "O92": 2.11, "O212": 2.379}, "iao_charge": 1.59, "iao_charge_in_the_clean_stack": 1.59}], "new_bonds_angstrom": {"Hf14–O222": 2.62, "Hf20–O226": 2.18, "Hf24–O226": 2.06, "Hf34–O222": 2.22, "Hf40–O226": 2.13, "O50–O222": 1.32}, "broken_bonds_angstrom": {"Hf11–O69": 2.92, "Hf20–O50": 3.15, "Hf24–O222": 4.48, "Hf28–O89": 2.85}, "largest_move_of_a_host_atom_angstrom": {"within 5 Å": 2.62, "beyond": 0.54}, "hirshfeld_spins": {"O50": 0.52, "O222": 0.35}, "hyperfine_couplings_MHz": [{"atom": "O50", "isotope": "O-17", "isotropic": -44.5, "principal_values": [-241.3, 52.3, 55.4]}, {"atom": "O222", "isotope": "O-17", "isotropic": -32.1, "principal_values": [-170.3, 34.5, 39.5]}, {"atom": "O226", "isotope": "O-17", "principal_values": [-12.0, 4.6, 5.0]}, {"atom": "O109", "isotope": "O-17", "isotropic": -1.9, "principal_values": [-6.2, 0.3, 0.4]}], "localised_orbitals": [{"eV": 1.33, "spin": "down", "filling": 0.0, "share_on_the_near_atoms": 0.92, "largest_shares": {"O50": 0.49, "O222": 0.34}}], "included_correction_for_periodic_images_eV": 0.02, "near_atoms_angstrom": {"O226": [0.01, 0.06, 0.02], "Hf24": [0.2, -1.94, 0.48], "Hf40": [-1.58, 1.27, 0.76], "Hf20": [1.25, 0.19, -1.77], "O222": [-0.41, 2.16, -1.25], "O50": [0.02, 2.53, -0.06], "O114": [-2.61, -0.18, -0.59], "O195": [2.03, -1.52, -0.89], "O162": [-1.6, -1.67, 1.46], "O80": [-0.57, -2.34, -1.43], "O109": [-0.5, 0.03, -3.0], "O72": [1.48, -2.06, 1.95], "O91": [2.99, 0.85, -0.78], "O46": [-0.7, 2.09, 2.35], "Hf3": [-2.09, -1.43, -2.45], "O207": [-3.07, 0.66, 2.12], "O69": [1.82, 2.06, -2.68], "O198": [-2.87, 2.52, -0.41], "O106": [2.0, -0.83, -3.39], "O191": [-0.09, -4.02, 0.33], "Hf34": [1.04, 3.78, -1.7], "Hf14": [-2.29, 3.73, -2.16], "Hf8": [3.86, 2.32, -1.98], "O84": [0.58, 2.61, -5.38], "O163": [4.07, 3.05, -3.91], "Hf11": [2.64, 2.61, -5.43], "O194": [3.67, 0.75, -5.58], "O181": [2.19, 4.55, -5.56], "O65": [2.02, 1.82, -7.4], "O204": [4.37, 2.99, -6.71], "O92": [-3.74, 5.43, -8.0], "O115": [-2.37, -3.44, -9.67], "O183": [5.11, -3.54, -8.99], "Hf28": [-4.17, -4.39, -9.69], "O212": [5.08, 5.01, -9.56], "O216": [-3.19, 4.99, -10.47], "O75": [-4.53, -3.68, -11.54]}}, "change of HSE06's formation energy in a cell of twice the area, eV": 0.02}, {"charge": "0", "formation_energy_eV": {"HSE06": 1.38, "HISS": 1.39, "r²SCAN": 1.19}, "in_HSE06": {"net_spin_moment_mu_B": 0, "atoms": [{"atom": "O226", "bonds_angstrom": {"Hf24": 2.028, "Hf40": 2.094, "Hf20": 2.149}, "bond_angles_degrees": [103.8, 124.7, 128.9], "iao_charge": -0.77}, {"atom": "Hf20", "bonds_angstrom": {"O106": 2.096, "O91": 2.109, "O195": 2.13, "O226": 2.149, "O109": 2.158, "O69": 2.2, "O222": 2.378}, "iao_charge": 1.57, "iao_charge_in_the_clean_stack": 1.57}, {"atom": "O50", "bonds_angstrom": {"O222": 1.462, "Hf40": 2.066, "Hf34": 2.135}, "bond_angles_degrees": [70.5, 86.3, 154.1], "iao_charge": -0.37, "iao_charge_in_the_clean_stack": -0.78}, {"atom": "Hf24", "bonds_angstrom": {"O72": 1.962, "O226": 2.028, "O162": 2.08, "O191": 2.102, "O80": 2.107, "O195": 2.286}, "iao_charge": 1.61, "iao_charge_in_the_clean_stack": 1.61}, {"atom": "O222", "bonds_angstrom": {"O50": 1.462, "Hf34": 2.148, "Hf20": 2.378, "Hf14": 2.635}, "bond_angles_degrees": [69.6, 87.4, 99.0, 102.4, 104.8, 152.6], "iao_charge": -0.43, "iao_charge_in_the_clean_stack": -0.75}], "new_bonds_angstrom": {"Hf14–O222": 2.64, "Hf20–O226": 2.15, "Hf24–O226": 2.03, "Hf34–O222": 2.15, "Hf40–O226": 2.09, "O50–O222": 1.46}, "broken_bonds_angstrom": {"Hf20–O50": 3.05, "Hf24–O222": 4.45}, "largest_move_of_a_host_atom_angstrom": {"within 5 Å": 2.59, "beyond": 0.49}, "included_correction_for_periodic_images_eV": 0.0, "near_atoms_angstrom": {"O226": [0.0, 0.0, 0.0], "Hf24": [0.22, -1.97, 0.43], "Hf40": [-1.46, 1.34, 0.67], "Hf20": [1.19, 0.27, -1.77], "O222": [-0.35, 2.05, -1.39], "O50": [0.05, 2.53, -0.07], "O195": [2.01, -1.5, -0.91], "O114": [-2.6, -0.19, -0.64], "O162": [-1.59, -1.72, 1.43], "O80": [-0.61, -2.4, -1.46], "O109": [-0.52, -0.02, -3.06], "O91": [2.94, 0.9, -0.78], "O72": [1.46, -2.09, 1.94], "O46": [-0.67, 2.1, 2.34], "Hf3": [-2.12, -1.45, -2.46], "O207": [-3.03, 0.67, 2.08], "O198": [-2.88, 2.52, -0.43], "O69": [1.88, 2.08, -2.81], "O106": [1.97, -0.81, -3.38], "O191": [-0.1, -4.05, 0.32], "Hf34": [1.0, 3.71, -1.58], "Hf14": [-2.28, 3.68, -2.16]}}, "change of HSE06's formation energy in a cell of twice the area, eV": 0.0, "higher_forms_without_the_electronic_search": {"HSE06": [{"eV_higher": 0.14, "net_spin_moment_mu_B": 0, "new_bonds_angstrom": {"Hf10–O226": 2.01, "O179–O226": 1.46}}], "r²SCAN": [{"eV_higher": 0.15, "net_spin_moment_mu_B": 0, "new_bonds_angstrom": {"Hf10–O226": 2.01, "O179–O226": 1.49}}, {"eV_higher": 0.32, "net_spin_moment_mu_B": 0, "new_bonds_angstrom": {"Hf24–O226": 2.24, "Hf40–O226": 2.16, "O222–O226": 1.49}}, {"eV_higher": 0.48, "net_spin_moment_mu_B": 0, "new_bonds_angstrom": {"Hf6–O79": 2.27, "Hf8–O71": 2.29, "Hf9–O100": 2.18, "Hf10–O72": 2.23, "Hf10–O226": 2.08, "Hf14–O50": 2.23, "Hf19–O76": 2.23, "Hf23–O215": 2.09, "Hf39–O105": 2.34, "Hf40–O209": 2.39, "O91–O226": 1.49, "Si131–O226": 2.0}, "broken_bonds_angstrom": {"Hf5–O170": 2.89, "Hf6–O191": 3.26, "Hf9–O204": 3.18, "Hf10–O215": 3.69, "Hf10–O220": 3.25, "Hf11–O69": 3.31, "Hf17–O78": 2.91, "Hf20–O50": 3.09, "Hf28–O89": 3.18, "Hf35–O43": 3.22}}]}}, {"charge": "−1", "in_HSE06": {"net_spin_moment_mu_B": 1, "atoms": [{"atom": "O226", "bonds_angstrom": {"Si131": 1.591, "Hf10": 1.991}, "bond_angles_degrees": [172.3], "iao_charge": -0.84}, {"atom": "O71", "bonds_angstrom": {"Hf19": 2.018, "Hf8": 2.121, "Hf25": 2.502}, "bond_angles_degrees": [97.2, 100.1, 128.0], "iao_charge": -0.53, "iao_charge_in_the_clean_stack": -0.89}, {"atom": "O100", "bonds_angstrom": {"Hf9": 2.117, "Hf8": 2.195, "Hf19": 2.481}, "bond_angles_degrees": [102.0, 105.2, 152.5], "iao_charge": -0.7}, {"atom": "Hf1", "bonds_angstrom": {"O210": 1.946, "O224": 1.996, "O47": 2.051, "O215": 2.086, "O43": 2.108}, "iao_charge": 1.6, "iao_charge_in_the_clean_stack": 1.58}, {"atom": "O79", "bonds_angstrom": {"Hf35": 2.025, "Hf3": 2.072, "Hf6": 2.256}, "bond_angles_degrees": [98.5, 100.2, 123.6], "iao_charge": -0.77, "iao_charge_in_the_clean_stack": -0.74}, {"atom": "Hf6", "bonds_angstrom": {"O98": 2.035, "O107": 2.057, "O171": 2.08, "O77": 2.128, "O80": 2.211, "O79": 2.256, "O119": 2.273}, "iao_charge": 1.56, "iao_charge_in_the_clean_stack": 1.6}, {"atom": "O191", "bonds_angstrom": {"Si153": 1.589, "Hf24": 1.964}, "bond_angles_degrees": [170.3], "iao_charge": -0.86, "iao_charge_in_the_clean_stack": -0.87}, {"atom": "Hf9", "bonds_angstrom": {"O184": 2.025, "O56": 2.069, "O160": 2.075, "O100": 2.117, "O163": 2.182, "O113": 2.289}, "iao_charge": 1.58, "iao_charge_in_the_clean_stack": 1.58}], "new_bonds_angstrom": {"Hf6–O79": 2.26, "Hf8–O71": 2.12, "Hf9–O100": 2.12, "Hf10–O72": 2.22, "Hf10–O226": 1.99, "Hf14–O50": 2.22, "Hf19–O76": 2.23, "Hf23–O215": 2.07, "Hf25–O71": 2.5, "Hf36–O179": 2.26, "Hf39–O105": 2.39, "Hf40–O209": 2.37, "O44–Si136": 1.99, "Si131–O226": 1.59}, "broken_bonds_angstrom": {"Hf1–O79": 2.86, "Hf6–O191": 3.4, "Hf9–O204": 3.25, "Hf10–O215": 3.92, "Hf10–O220": 3.59, "Hf11–O69": 3.38, "Hf17–O78": 3.03, "Hf20–O50": 3.1, "Hf23–O83": 3.04, "Hf25–O100": 2.87, "Hf28–O89": 3.11, "Hf35–O43": 3.26, "Hf36–O162": 2.86, "O71–Si131": 3.15}, "largest_move_of_a_host_atom_angstrom": {"within 5 Å": 1.64, "beyond": 1.0}, "hirshfeld_spins": {"O71": 0.57, "O100": 0.33}, "hyperfine_couplings_MHz": [{"atom": "O71", "isotope": "O-17", "isotropic": -42.2, "principal_values": [-246.0, 58.8, 60.6]}, {"atom": "O100", "isotope": "O-17", "isotropic": -94.2, "principal_values": [-209.8, -36.8, -36.1]}, {"atom": "Hf9", "isotope": "Hf-177", "isotropic": 45.8, "principal_values": [40.8, 41.5, 55.2]}, {"atom": "O226", "isotope": "O-17", "isotropic": -6.4, "principal_values": [-15.6, -1.9, -1.8]}], "localised_orbitals": [{"eV": 2.78, "spin": "down", "filling": 0.0, "share_on_the_near_atoms": 0.59, "largest_shares": {"O71": 0.51, "O100": 0.3}}], "included_correction_for_periodic_images_eV": -0.05, "near_atoms_angstrom": {"O222": [0.04, 0.27, 0.0], "Hf24": [0.42, -1.74, 0.54], "Hf20": [1.15, 0.42, -1.79], "Hf40": [-1.63, 1.55, 0.57], "O80": [-0.38, -2.14, -1.26], "O162": [-1.37, -1.57, 1.57], "O195": [2.22, -1.25, -0.87], "O114": [-2.73, -0.13, -0.59], "O50": [-0.74, 2.7, -0.86], "O109": [-0.66, 0.21, -2.93], "O46": [-0.55, 2.13, 2.19], "O72": [2.34, -1.41, 1.68], "O91": [2.88, 1.14, -0.9], "Hf3": [-2.04, -1.35, -2.31], "Hf10": [3.65, -0.14, 0.43], "O191": [0.25, -3.63], "O207": [-3.24, 0.66, 1.87], "O198": [-3.26, 2.41, -0.75], "O226": [3.86, 1.49, 1.56], "O77": [1.74, -3.96, -1.34], "Hf6": [-0.16, -4.09, -2.28], "O107": [0.99, -2.95, -3.54], "O79": [-2.31, -3.4, -2.31], "Hf25": [-4.29, 0.92, -1.83], "O210": [-3.93, -2.77, -0.05], "Hf8": [3.68, 2.6, -2.13], "Si153": [0.39, -5.14, 1.52], "O98": [-0.88, 5.19, -1.45], "Si131": [4.22, 2.8, 2.39], "O215": [4.24, -3.57, -1.36], "O71": [5.14, 2.42, -0.6], "Hf19": [-4.56, 3.83, 0.05], "O119": [1.08, 5.18, -3.08], "O43": [-3.51, 5.15, -1.04], "O171": [-1.02, -4.81, -4.03], "O163": [3.86, 3.02, -4.15], "Hf1": [-4.78, -4.17, -1.1], "Hf35": [-2.94, -4.45, -3.93], "O100": [-5.34, 3.55, -2.29], "O160": [-3.35, 4.61, -3.75], "O224": [-4.8, -4.06, -3.09], "O56": [-4.98, 1.66, -5.09], "O47": [5.19, 5.46, 0.02], "Hf9": [-5.05, 3.6, -4.39], "O113": [-4.02, -6.43], "O184": [5.33, 5.24, -5.41]}}, "higher_forms_without_the_electronic_search": {"HSE06": [{"eV_higher": 0.03, "net_spin_moment_mu_B": 1, "new_bonds_angstrom": {"Hf6–O79": 2.28, "Hf8–O71": 2.29, "Hf9–O100": 2.16, "Hf10–O72": 2.2, "Hf10–O226": 2.11, "Hf14–O50": 2.19, "Hf19–O76": 2.21, "Hf23–O215": 2.09, "Hf36–O179": 2.26, "Hf39–O105": 2.35, "Hf40–O209": 2.44, "Si131–O226": 1.74}, "broken_bonds_angstrom": {"Hf5–O170": 2.96, "Hf6–O191": 3.36, "Hf9–O204": 3.2, "Hf10–O215": 3.75, "Hf10–O220": 3.4, "Hf11–O69": 3.24, "Hf17–O78": 2.96, "Hf20–O50": 3.12, "Hf28–O89": 3.15, "Hf35–O43": 3.18, "Hf36–O162": 2.92}}], "r²SCAN": [{"eV_higher": 0.69, "net_spin_moment_mu_B": 1, "new_bonds_angstrom": {"Hf3–O222": 2.48, "Hf24–O226": 2.15, "Hf40–O226": 2.03}}]}}, {"charge": "−2", "formation_energy_eV": {"HSE06": 4.5, "HISS": 5.54, "r²SCAN": 2.74}, "in_HSE06": {"net_spin_moment_mu_B": 0, "atoms": [{"atom": "O226", "bonds_angstrom": {"Si131": 1.663, "Hf10": 1.926}, "bond_angles_degrees": [137.6], "iao_charge": -0.81}, {"atom": "Hf6", "bonds_angstrom": {"O98": 2.033, "O107": 2.057, "O171": 2.099, "O77": 2.136, "O80": 2.183, "O119": 2.237, "O79": 2.278}, "iao_charge": 1.55, "iao_charge_in_the_clean_stack": 1.6}, {"atom": "O191", "bonds_angstrom": {"Si153": 1.593, "Hf24": 1.969}, "bond_angles_degrees": [168.0], "iao_charge": -0.86, "iao_charge_in_the_clean_stack": -0.87}, {"atom": "Hf9", "bonds_angstrom": {"O160": 2.052, "O184": 2.061, "O56": 2.061, "O163": 2.121, "O100": 2.145, "O113": 2.38}, "iao_charge": 1.59, "iao_charge_in_the_clean_stack": 1.58}, {"atom": "O204", "bonds_angstrom": {"Hf12": 2.054, "Hf13": 2.056, "Hf11": 2.115}, "bond_angles_degrees": [94.1, 129.1, 135.0], "iao_charge": -0.76, "iao_charge_in_the_clean_stack": -0.78}, {"atom": "Hf10", "bonds_angstrom": {"O226": 1.926, "O91": 2.004, "O177": 2.075, "O179": 2.163, "O72": 2.218, "O195": 2.247}, "iao_charge": 1.6, "iao_charge_in_the_clean_stack": 1.6}, {"atom": "O215", "bonds_angstrom": {"Hf23": 2.094, "Hf1": 2.105, "Hf33": 2.13}, "bond_angles_degrees": [103.0, 104.3, 148.7], "iao_charge": -0.79}, {"atom": "O220", "bonds_angstrom": {"Hf17": 1.979, "Hf25": 2.059, "Hf8": 2.175}, "bond_angles_degrees": [108.6, 112.3, 128.6], "iao_charge": -0.76, "iao_charge_in_the_clean_stack": -0.79}], "new_bonds_angstrom": {"Hf6–O79": 2.28, "Hf8–O71": 2.23, "Hf9–O100": 2.14, "Hf10–O72": 2.22, "Hf10–O226": 1.93, "Hf14–O50": 2.18, "Hf19–O76": 2.16, "Hf23–O215": 2.09, "Hf36–O179": 2.21, "Hf40–O209": 2.38, "Si131–O226": 1.66}, "broken_bonds_angstrom": {"Hf6–O191": 3.43, "Hf9–O204": 3.17, "Hf10–O215": 3.87, "Hf10–O220": 3.51, "Hf11–O69": 3.26, "Hf17–O78": 2.96, "Hf20–O50": 3.12, "Hf35–O43": 3.17, "Hf36–O162": 2.97}, "largest_move_of_a_host_atom_angstrom": {"within 5 Å": 1.43}, "localised_orbitals": [{"eV": 0.18, "spin": "both", "filling": 1.0, "share_on_the_near_atoms": 0.69, "largest_shares": {"O226": 0.29, "O61": 0.22, "O71": 0.05}}], "included_correction_for_periodic_images_eV": 0.07, "near_atoms_angstrom": {"O222": [0.05, 0.24, -0.05], "Hf24": [0.45, -1.79, 0.52], "Hf20": [1.17, 0.41, -1.79], "Hf40": [-1.63, 1.53], "O162": [-1.27, -1.51, 1.56], "O80": [-0.41, -2.22, -1.26], "O195": [2.2, -0.88], "O114": [-2.72, -0.15, -0.61], "O50": [-0.77, 2.68, -0.89], "O109": [-0.62, 0.12, -2.98], "O46": [-0.53, 2.16, 2.13], "O91": [2.87, 1.11, -0.86], "O72": [2.34, -1.5, 1.69], "Hf3": [-2.06, -1.4, -2.27], "Hf10": [3.64, -0.19, 0.46], "O207": [-3.19, 0.65, 1.95], "O191": [0.27, -3.67, 1.07], "O198": [-3.31, 2.34, -0.7], "O226": [3.56, 1.27, 1.71], "O77": [1.73, -3.98, -1.36], "Hf33": [2.74, -2.61, -2.56], "Hf25": [-4.25, 0.87, -1.86], "Hf6": [-0.18, -4.12, -2.3], "O107": [0.96, -2.96, -3.56], "O79": [-3.44, -2.34], "Hf8": [3.77, 2.59, -1.9], "O179": [4.82, -1.71, 1.44], "Si131": [4.22, 2.79, 1.87], "O177": [-5.41, 0.09, -0.19], "Si153": [0.45, -5.19, 1.52], "O98": [-0.91, 5.17, -1.48], "O220": [4.85, 0.86, -2.66], "O215": [4.23, -3.56, -1.37], "Hf23": [3.17, -5.01, -0.28], "O119": [1.03, 5.19, -3.12], "O163": [3.87, 3.05, -3.99], "O171": [-4.83, -4.07], "Hf1": [-4.77, -4.16], "O100": [-5.24, 3.24, -2.19], "Hf17": [4.81, 0.07, -4.48], "Hf11": [2.64, 2.73, -5.57], "O160": [-3.36, 4.52, -3.76], "O56": [-4.98, 1.63, -4.99], "Hf9": [-5.1, 3.57, -4.31], "O113": [-4.07, 3.43, -6.45], "O204": [4.24, 2.99, -6.94], "Hf12": [3.83, 1.26, -7.96], "O184": [5.32, 5.25, -5.36], "Hf13": [5.37, 4.67, -7.31]}}, "higher_forms_without_the_electronic_search": {"r²SCAN": [{"eV_higher": 0.61, "net_spin_moment_mu_B": 0, "new_bonds_angstrom": {"Hf6–O79": 2.79, "Hf10–O72": 2.32, "Hf10–O226": 1.87, "Hf23–O215": 2.08, "Hf24–O77": 2.76, "Hf36–O88": 2.78, "Hf36–O179": 2.1, "Si122–O226": 1.78}, "broken_bonds_angstrom": {"Hf10–O215": 4.18, "Hf10–O220": 3.54, "Hf36–O162": 3.36}}, {"eV_higher": 0.88, "net_spin_moment_mu_B": 0, "new_bonds_angstrom": {"Hf6–O79": 2.34, "Hf9–O100": 2.29, "Hf10–O72": 2.31, "Hf10–O226": 1.89, "Hf14–O50": 2.18, "Hf19–O76": 2.35, "Hf23–O215": 2.1, "Hf36–O179": 2.18, "Hf39–O105": 2.33, "Hf40–O209": 2.64, "Si122–O226": 1.76}, "broken_bonds_angstrom": {"Hf5–O170": 2.9, "Hf6–O191": 3.06, "Hf9–O204": 3.24, "Hf10–O215": 4.08, "Hf10–O220": 3.55, "Hf11–O69": 3.15, "Hf17–O78": 2.89, "Hf20–O50": 3.04, "Hf28–O89": 3.18, "Hf35–O43": 3.16, "Hf36–O162": 3.17}}]}}], "to_add_to_HSE06's_formation_energies_eV": {"with O from amorphous HfO₂ that is in equilibrium with the element Hf": 5.2}, "charges_tried_and_not_held": {"HSE06": {"+2": "the charge or a change of bonds went elsewhere in the stack"}, "r²SCAN": {"+1": "a hole lay in the stack's own filled states, wholly or in part"}}, "agreement_of_the_functionals": {"formation_energies_of_one_sign": "4 of 4"}, "run_times": ["r²SCAN relaxation in our DFT code, 17 runs (225 to 226 atoms): 109 to 764 s each on 16 vCPUs (AMD EPYC, Intel Xeon, Intel Xeon 6975P-C).", "search of the defect's forms with the learned potential PET-MAD, 2 runs (226 atoms): 293 s each on 16 vCPUs (Intel Xeon).", "r²SCAN single point with a search for lower states in our DFT code, 4 runs (225 to 226 atoms): 203 to 635 s each on 16 vCPUs (AMD EPYC, Intel Xeon).", "r²SCAN rough single points on the proposed forms in our DFT code, 7 runs (226 atoms): 72 to 498 s each on 16 vCPUs (AMD EPYC, Intel Xeon).", "relaxations with a learned potential, and not DFT, 6 runs (226 atoms): 9 to 31 s each on one shared H100.", "HSE06 relaxation in our DFT code, 5 runs (225 to 226 atoms): 633 to 3,085 s each on 16 vCPUs (AMD EPYC, Intel Xeon).", "HSE06 single point with a search for lower states in our DFT code (225 atoms): 48 s on one H200.", "HSE06 relaxation in our DFT code, 3 runs (226 atoms): 701 to 2,021 s each on 32 vCPUs (AMD EPYC).", "HSE06 single point with a search for lower states in our DFT code, 6 runs (226 atoms): 932 to 1,208 s each on 32 vCPUs (AMD EPYC).", "HISS single point with a search for lower states in our DFT code, 4 runs (226 atoms): 1,109 to 1,643 s each on 32 vCPUs (AMD EPYC).", "HISS single point with a search for lower states in our DFT code (225 atoms): 75 s on one H200.", "TASK single point with a search for lower states in our DFT code, 5 runs (225 to 226 atoms): 191 to 275 s each on 16 vCPUs (AMD EPYC).", "HSE06 relaxation in our DFT code, 5 runs (450 to 451 atoms): 43 to 174 s each on one H100."]}